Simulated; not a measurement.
{"series": "MoCp2* (Cp is cyclopentadienyl, C5H5), on the clean faces of conductors", "what_changes": "the face", "about": "These values are gathered from the members' own records, and the series may have further members that aren't given here. A pair of members is compared in the methods that have both. The methods disagree on it if two put it in opposite orders, each by more than any stated margin, and it's otherwise too close to tell if one is within that margin. Signs are counted likewise. A percentage is null where the mean size is within the margin. Agreement between methods doesn't show that they're right.", "quantities": [{"quantity": "the energy of Mo(solid) + 10 CH4(g) → MoCp2* + 15 H2(g), in eV", "methods_and_checks": ["Plane-wave PAW DFT. rev-vdW-DF2 made the structures and vibrations, from starts that learned potentials proposed, and r²SCAN+rVV10, optB88-vdW and RPBE are single points on those structures. optB88-vdW is close kin to rev-vdW-DF2, so their agreement shows little, and RPBE has no dispersion, so it binds large fragments too weakly. A star marks what is adsorbed. Each fragment is alone in its cell on a clean face, where a film that grows is crowded and rough. Energies are electronic, with no zero-point energy unless they say so. Against 9 binding energies of H, O and small molecules on Ru, Rh and Ir, derived from measurements, the mean absolute error was 0.33 eV (29% of the mean size) in rev-vdW-DF2, 0.49 (43%) in r²SCAN+rVV10, 0.33 (29%) in optB88-vdW and 0.29 (25%) in RPBE. In rev-vdW-DF2, all of them were too strong. RPBE's error is mostly that of NH₃ and two alkanes, which it binds too weakly or not at all. In rev-vdW-DF2, 7 differences between them of over 0.2 eV (0.61 on average) were 25% off, and 100% had the right sign. So rev-vdW-DF2 missed our pass mark (0.2 eV and 25%, with differences under 50% off and 85% right in sign). Trends between faces are barely tested. No measured case had a halogen, a precursor or a large ligand, or was on Mo or a compound. In all 26 whole reactions that were checked against tabulated enthalpies (of metal halides, carbonyls and RuO₄), all four methods put the way from the gaseous precursor to the film too far uphill, by a mean 1.6 to 1.9 eV a molecule (47% to 57% of the mean size). Their spread doesn't show this error, and how it's shared among the steps is unknown."], "members": [{"member": "Mo(110)", "note": "It has a ring that lies on the slab, and holds its Mo by only one carbon, so it's well on the way to splitting.", "rev-vdW-DF2": 8.26, "r²SCAN+rVV10": 9.38, "optB88-vdW": 8.41, "RPBE": 11.62}, {"member": "Mo(111)", "note": "It has a ring that lies on the slab, and holds its Mo by only one carbon, so it's well on the way to splitting.", "rev-vdW-DF2": 7.55, "r²SCAN+rVV10": 8.58, "optB88-vdW": 7.7, "RPBE": 11.03}, {"member": "Mo(321)", "note": "It has a ring that lies on the slab, and holds its Mo by only one carbon, so it's well on the way to splitting.", "rev-vdW-DF2": 7.36, "r²SCAN+rVV10": 8.27, "optB88-vdW": 7.67, "RPBE": 11.13}, {"member": "Mo₃Si(110)", "note": "It has a ring that lies on the slab, and holds its Mo by only one carbon, so it's well on the way to splitting.", "rev-vdW-DF2": 10.48, "r²SCAN+rVV10": 11.86, "optB88-vdW": 10.53, "RPBE": 13.53}, {"member": "Mo₅Si₃(110)", "rev-vdW-DF2": 9.9, "r²SCAN+rVV10": 11.21, "optB88-vdW": 9.89, "RPBE": 12.75}, {"member": "hexagonal MoSi₂(10-11)", "note": "It moves an atom of the slab by 0.86 Å, so it doesn't simply lie on the face as that was cut.", "rev-vdW-DF2": 9.54, "r²SCAN+rVV10": 10.69, "optB88-vdW": 9.63, "RPBE": 12.77}, {"member": "tetragonal MoSi₂(110)", "rev-vdW-DF2": 9.78, "r²SCAN+rVV10": 11.15, "optB88-vdW": 9.79, "RPBE": 12.77}, {"member": "tetragonal MoSi₂(112)", "rev-vdW-DF2": 10.21, "r²SCAN+rVV10": 11.46, "optB88-vdW": 10.13, "RPBE": 13.03}, {"member": "β-Mo₂N(001)", "note": "It has a ring that lies on the slab, and holds its Mo by only one carbon, so it's well on the way to splitting.", "rev-vdW-DF2": 8.92, "r²SCAN+rVV10": 10.03, "optB88-vdW": 8.92, "RPBE": 12.49}], "agreement": {"margin": 0.05, "all methods but RPBE": {"on_each_member's_sign": {"agree": 9, "disagree": 0}, "on_each_pair's_order": {"agree": 35, "disagree": 0, "too_close_to_tell": 1}}, "all methods": {"on_each_member's_sign": {"agree": 9, "disagree": 0}, "on_each_pair's_order": {"agree": 32, "disagree": 1, "too_close_to_tell": 3}}, "r²SCAN+rVV10 against rev-vdW-DF2": {"on_each_member's_sign": {"agree": 9, "disagree": 0}, "on_each_pair's_order": {"agree": 36, "disagree": 0}, "mean_difference": 1.18, "mean_absolute_difference_as_percent_of_the_mean_size": 13.0, "mean_absolute_difference_in_changes_between_members_as_percent_of_their_mean_size": 13.9}, "optB88-vdW against rev-vdW-DF2": {"on_each_member's_sign": {"agree": 9, "disagree": 0}, "on_each_pair's_order": {"agree": 35, "disagree": 0, "too_close_to_tell": 1}, "mean_difference": 0.0744, "mean_absolute_difference_as_percent_of_the_mean_size": 1.0, "mean_absolute_difference_in_changes_between_members_as_percent_of_their_mean_size": 9.8}, "RPBE against rev-vdW-DF2": {"on_each_member's_sign": {"agree": 9, "disagree": 0}, "on_each_pair's_order": {"agree": 32, "disagree": 1, "too_close_to_tell": 3}, "mean_difference": 3.24, "mean_absolute_difference_as_percent_of_the_mean_size": 35.5, "mean_absolute_difference_in_changes_between_members_as_percent_of_their_mean_size": 29.5}}}]}